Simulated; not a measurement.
{"formula": "Ba8ZrTi7O24", "space_group": "I4mm", "property": "surface energy and band edges", "of": {"face": "(1 0 1)", "terminations": ["2 O (out of Ti2O4), with 2 Ba at 0.92 Å beneath it as cut", "2 O, with Ti2O2 (out of Ti2O4) at 0.83 Å and Ba2O2 at 1.73 Å beneath it as cut"]}, "method": {"name": "r²SCAN on a slab", "program": "dft"}, "notes": ["Those differ slightly, which adds to the error of any difference between the runs, and can by itself fail a check.", "The cut isn't flat, but goes round some atoms.", "The cut breaks 27.3 Ba–O (2.78 to 2.97 Å), 6.8 Ti–O (2.01 to 2.32 Å) and 1.4 Zr–O (2.08 Å) bonds per nm², for the two new faces together.", "The slab's two sides differ, so its energy and stress are their means, and any pair of numbers is in the order of the terminations.", "The slab is bare and stoichiometric. A learned potential (PET-OMat) chose its cut.", "The remaining notes are on the crystal's structure and ground state.", "The gap in r²SCAN is typically 20 to 30% too narrow, by our tests."], "caution": "Some of these results are doubtful; see the notes after them.", "values": {"mean_surface_energy_J_per_m2": null, "ionisation_energy_eV": null, "electron_affinity_eV": null}, "structure": {"cell": {"a": 8.01, "c": 16.438}, "sites": [["Ba", "8c", 0.2455, 0.2455, 0], ["Ba", "8c", 0.2481, 0.2481, 0.2528], ["Zr", "2a", 0, 0, 0.6266], ["Ti", "2a", 0, 0, 0.1312], ["Ti", "2a", 0, 0, 0.3795], ["Ti", "2a", 0, 0, 0.8773], ["Ti", "4b", 0, 0.5, 0.1321], ["Ti", "4b", 0, 0.5, 0.381], ["O", "2a", 0, 0, 0.2433], ["O", "2a", 0, 0, 0.4918], ["O", "2a", 0, 0, 0.7503], ["O", "2a", 0, 0, 0.9914], ["O", "4b", 0, 0.5, 0.2431], ["O", "4b", 0, 0.5, 0.4911], ["O", "8d", 0.2487, 0, 0.1222], ["O", "8d", 0.2489, 0, 0.3712], ["O", "8d", 0.2512, 0, 0.8719], ["O", "8d", 0.2592, 0, 0.6199]], "relaxed_in": "r²SCAN", "starting_structure": "an ordered model of a disordered alloy, made by putting other elements into a structure from the Materials Project or the Crystallography Open Database and relaxing it with the learned potential PET-OMat", "slab": {"atoms": 120, "thickness_A": 21.6, "surface_cell": {"a": 8.01, "b": 9.98, "gamma": 113.7}}}, "ground_state": {"method": "r²SCAN", "program": "dft", "energy_above_hull_meV_per_atom": 5, "magnetic_order": "none"}, "notes_on_the_results": {"notes": ["As cut, the slab has an electric field inside, from a polar cut or from charge that passes between its sides, and it wasn't relaxed. Another termination of this face needn't have one. Such a field tilts a slab's levels, and makes its energy depend on its thickness. So its figures are unreliable, and none is given as a value."], "on_the_method": {"known_error": "None applies, since it gives no value."}}, "run_times": {"this_property": ["The learned potential PET-OMat, first guess at the structure, which DFT may not use (40 atoms): 14 s on 4 vCPUs (AMD EPYC).", "The learned potential PET-OMat, screening and relaxations of candidate slabs, 6 runs: from 76 s (at most 128 atoms, 1 face) to 8.7 min (at most 200 atoms, 5 faces) on 16 vCPUs, summing to 23 min.", "r²SCAN single point, 20 runs: from 22 s (120 atoms, 2 k-points, cell with vacuum) to 7.6 min (200 atoms, 9 k-points, cell with vacuum) on 16 vCPUs (AMD EPYC), summing to 62 min.", "r²SCAN single point, 6 runs (40 atoms): from 24 s (3×3×3 k-mesh) to 76 s (54 k-points) on 4 vCPUs (AMD EPYC), summing to 4.6 min.", "r²SCAN single point, 2 runs (200 atoms, 28 k-points, cell with vacuum): 14 to 16 min each on 32 vCPUs (AMD EPYC).", "r²SCAN relaxation in a fixed cell, 4 runs (cell with vacuum): from 39 s (80 atoms, 4 k-points, 6 steps) to 2.5 min (200 atoms, 2 k-points, 8 steps) on 16 vCPUs, summing to 6.7 min.", "r²SCAN single point with band energies, 2 runs (cell with vacuum): 2.7 min (120 atoms, 9 k-points, bands at 10 k-points) and 8.9 min (200 atoms, 6 k-points, bands at 14 k-points) on 16 vCPUs (AMD EPYC).", "r²SCAN single point with band energies (40 atoms, 16 k-points, bands at 1 k-point): 33 s on 4 vCPUs (Intel Xeon).", "HSE06 single point (40 atoms, 16 k-points): 31 s on 16 vCPUs (AMD EPYC).", "HSE06 single point (120 atoms, 2 k-points, cell with vacuum): 54 min on 32 vCPUs (Intel Xeon).", "HSE06 single point (80 atoms, 4 k-points, cell with vacuum): 63 min on 16 vCPUs (AMD EPYC).", "r²SCAN single point, 4 runs (120 atoms, cell with vacuum): from 3.1 min (9 k-points) to 12 min (49 k-points) on 16 vCPUs, summing to 31 min.", "Together these used 98 vCPU-hours.", "These runs were for 9 cuts of its faces together."]}}